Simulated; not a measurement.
{"formula": "BaMg2Sn2", "space_group": "I4/mmm", "property": "optical response and colour of a metal", "method": {"name": "r²SCAN", "program": "dft", "known_error": "In our tests on 21 metals, its reflectance near 633 nm missed the measured one by 4 percentage points in the median, but by 19 to 28 in copper, TiN and AuAl₂, and in an earlier test by 38 in VN."}, "notes": ["The spectrum is that of independent particles, without local fields or spin–orbit coupling. The free electrons' damping isn't calculated, but taken as 0.1 eV. The transitions between bands are smeared by 0.1 eV, and their lifetimes, which would smooth peaks and dips, are left out.", "A reflectance is a flat surface's at normal incidence, and the colour is that of its mirror reflection in daylight. They and ε are means over polarisations. The film is free-standing and has that mean ε, and the sunlight is AM1.5G. The sphere is far smaller than the wavelength, and a value for a range is a mean over photon energy. The dip is the lowest clear local minimum from 390 to 750 nm, and its place is only rough.", "The lowest plasmon is taken as the first energy at which ε₁ rises through zero with an ε₂ under 2, or under 5 if that zero is sharp. The strongest peak of energy loss can lie far higher. Over 8 eV ε₁ often grazes zero, so the plasmon can be many eV wide, and another zero could have counted. Its energy hasn't been tested against measurement."], "structure": {"cell": {"a": 4.903, "c": 12.296}, "sites": [["Ba", "2a", 0, 0, 0], ["Mg", "4d", 0, 0.5, 0.25], ["Sn", "4e", 0, 0, 0.3809]], "relaxed_in": "r²SCAN", "starting_structure": "a calculated one from the Alexandria database"}, "values": {"unscreened_plasma_energy_of_free_electrons_eV": 2.07, "least_unscreened_plasma_energy_over_polarisations_eV": 2.01, "polarisation_of_plasmon_and_onset": "none, as they are those of the mean ε", "lowest_plasmon_eV": 11.26, "interband_onset_eV": null, "reflectance_percent": {"450 nm": 49, "550 nm": 53, "633 nm": 52, "650 nm": 51}, "permittivity_at_633_nm": {"ε1": 11, "ε2": 22}, "dip_in_reflectance": {"wavelength_nm": 390, "reflectance_percent": 49}, "interband_ε2": {"0.5 eV": 10, "0.75 eV": 9.8, "1 eV": 9.9, "1.25 eV": 19, "1.5 eV": 18, "2 eV": 23, "3 eV": 15, "5 eV": 5.5}, "colour_CIELAB": {"L*": 77, "a*": -1, "b*": 3, "C*": 3}, "sunlight_absorbed_by_an_opaque_piece_percent": 52, "daylight_through_a_10_nm_film_percent": 20, "width_of_hyperbolic_range_eV": 0.0, "absorption_of_a_small_sphere_in_water_um2_per_um3": {"400 to 700 nm": 12, "700 to 1350 nm": 3.0}, "mean_interband_ε2_from_800_to_2500_nm": 13}, "ground_state": {"method": "r²SCAN", "program": "dft", "energy_above_hull_meV_per_atom": 0, "magnetic_order": "none"}, "notes_on_the_results": {"notes": ["The free electrons' plasma energy is 2.07 eV (2.1 across c and 2.0 along c). The mean ε₁ first rises through zero at 0.47 eV, but with an ε₂ of 15 that is too damped to count as a plasmon. The lowest zero that is sharp, or has little loss, is the plasmon at 11.26 eV.", "Up to 8 eV, the mean ε₂ of the transitions between bands has a local peak of 23 at 2.1 eV. It is already over 1 at 0.3 eV, the lowest energy that is looked at, so no onset is given. A clear window, in which it stays under 1 just above the plasmon, is looked for only where the plasmon lies under 5 eV.", "At 633 nm, depending on the polarisation, it reflects 50% across c and 56% along c, a contrast of 6 points.", "The absorption of a small sphere of it in water has no strong, clear peak between 0.5 and 5 eV, but rises to 91 μm² per μm³ by 5 eV. The sphere's plasmon needs ε₁ near −3.5 and a small ε₂.", "From 2.28 eV to 3.65 eV, ε₁ is negative for one polarisation and positive for another, and that is the widest of several such stretches. But to count as hyperbolic it has to be larger in size than ε₂ in both, and no such range is 0.05 eV wide. Within that stretch it comes nearest at 2.89 eV, where ε is 1.8 + 15i across c and −2.2 + 18i along c."]}, "run_times": {"this_property": ["r²SCAN single point with independent-particle optics (5 atoms, 400 k-points, 200-point k-mesh for the optics, 76 bands, k·p interpolation between the k-points): 24 s on 4 vCPUs (AMD EPYC)."]}}